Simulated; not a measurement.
{"material": "amorphous Ge₂₄S₅₀Te₂₆", "nominal_atomic_percent": {"Ge": 24.0, "S": 50.0, "Te": 26.0}, "how_its_cells_were_made": "A learned potential (a NEP) cooled 6 melts of about 100 atoms (starting temperature 1200 K) at 0.7 K/ps, under 0.3 GPa, and another, PET-MAD, annealed them. VASP, in r²SCAN+rVV10 without spin, then relaxed each glass's atoms and volume at 0 K. The melts were cooled under a load, which was chosen to bring six trial glasses near their measured densities. So fast a quench leaves more disorder than a real glass has, and the composition may really crystallise or unmix.", "cell": "Number 6 of 6. One cell's values scatter about the glass's.", "atoms_in_the_cell": {"Ge": 24, "S": 50, "Te": 26}, "structure": {"method": "A learned potential's quench, last relaxed in r²SCAN+rVV10 by our DFT code.", "cubic_cell_side_angstrom": 14.547, "positions_angstrom": {"Ge": [[12.54, 1.11, 8.44], [10.49, 10.41, 13.98], [3.33, 5.15, 8.24], [3.62, 1.33, 11.48], [3.04, 5.54, 4.56], [9.27, 0.14, 8.93], [3.49, 7.34, 1.6], [5.41, 2.95, 3.5], [5.32, 2.61, 9.5], [12.91, 12.73, 14.03], [8.1, 12.82, 0.54], [2.62, 3.71, 1.71], [8.58, 3.1, 10.54], [5.35, 10.28, 0.06], [10.73, 7.09, 0.05], [0.73, 3.25, 10.03], [11.94, 3.02, 11.25], [3.93, 12.62, 12.63], [9.79, 4.66, 13.2], [11.48, 12.42, 7.74], [7.97, 1.37, 2.01], [7.92, 9.49, 6.07], [10.98, 14.37, 1.74], [8.24, 12.23, 6.88]], "S": [[12.47, 0.94, 10.66], [6.49, 11.57, 1.48], [4.81, 6.69, 8.91], [12.16, 10.34, 7.89], [9.53, 5.32, 0.74], [4.0, 3.1, 7.76], [3.94, 0.19, 13.37], [13.74, 4.31, 11.27], [10.14, 1.85, 2.11], [1.99, 5.72, 6.56], [4.91, 0.44, 9.86], [1.42, 1.42, 11.16], [6.5, 7.79, 5.75], [13.3, 13.71, 7.65], [6.99, 11.4, 5.24], [10.23, 12.65, 5.92], [9.33, 8.8, 0.4], [8.29, 10.37, 8.12], [6.02, 12.06, 12.01], [11.36, 14.33, 14.09], [1.85, 8.19, 0.42], [10.49, 4.08, 9.91], [5.47, 8.34, 1.17], [10.81, 6.49, 12.41], [12.67, 7.47, 0.96], [3.86, 1.94, 2.27], [11.1, 2.87, 13.28], [7.81, 4.11, 12.35], [4.64, 3.33, 11.5], [4.09, 5.27, 0.99], [6.08, 1.71, 5.19], [6.09, 10.06, 12.5], [7.09, 3.4, 2.09], [10.48, 1.44, 7.57], [9.44, 12.79, 2.33], [1.99, 5.1, 10.03], [5.17, 4.92, 4.59], [12.75, 14.09, 3.0], [7.41, 14.08, 7.81], [1.56, 4.24, 3.6], [12.2, 11.0, 0.73], [9.03, 11.94, 13.27], [7.25, 3.42, 8.78], [2.39, 12.55, 10.99], [8.72, 0.93, 10.94], [10.28, 12.83, 9.57], [3.32, 11.21, 14.25], [2.96, 7.64, 3.76], [1.2, 3.07, 0.19], [7.49, 0.36, 0.04]], "Te": [[8.96, 4.78, 5.62], [1.25, 14.19, 4.99], [14.38, 2.77, 7.62], [11.36, 9.77, 11.6], [2.74, 14.23, 7.36], [14.12, 10.52, 4.43], [0.63, 13.75, 14.46], [14.22, 1.2, 1.7], [1.44, 10.86, 2.57], [3.05, 10.61, 9.72], [12.68, 4.01, 2.62], [13.97, 5.31, 0.56], [4.14, 11.95, 7.48], [14.21, 8.08, 12.26], [0.8, 8.99, 6.38], [9.1, 6.68, 3.71], [7.12, 14.45, 3.95], [11.68, 4.68, 6.44], [0.05, 10.58, 8.56], [4.64, 8.32, 7.15], [3.04, 13.07, 3.33], [14.33, 7.92, 9.6], [13.13, 11.89, 11.57], [2.13, 6.88, 12.9], [10.16, 8.83, 5.0], [12.99, 6.03, 4.55]]}}, "density": {"method": "The volume that VASP's r²SCAN+rVV10 gave after the learned potential's quench.", "known_error": "It was about 4% under the measured density in 32 chalcogenide glasses and films.", "g_per_cm3": 3.59}, "thermal_conductivity": {"method": "Calculated by the harmonic theory of Allen and Feldman, in r²SCAN+rVV10 without spin, by our plane-wave PAW DFT code. That relaxed the cell's atoms again at its volume, to 0.003 eV/Å, and found its force constants by perturbation theory, at 300 eV and Γ. They were interpolated to 4×4×4 wavevectors, with the long-ranged forces of the Born charges. A mode's diffusivity sums its couplings to the others by the heat flux, and we gave that sum's delta function a Gaussian's standard deviation of 0.5 meV, which is four spacings of the lower half of the modes. The modes have Bose–Einstein statistics, and the structure is frozen at every temperature. Anharmonicity, the long free paths of sound waves, any electrons' heat and a film's interfaces are left out.", "known_error": "It usually reads low, and it failed its check on changes. For about 35 chalcogenide glasses and films at room temperature, it gave a median of about 0.75 of the measured value, and 0.6 to 1.15 for eight in ten. Most bulk selenides read about 0.7, as did Ge₂Sb₂Te₅, the best-measured film, while one laboratory's films and two Te-rich glasses mostly read high. It followed the changes among bulk Ge–Ga–Se glasses, but among like tellurides it did worse than assuming none. Other temperatures are unchecked, and many such glasses soften or crystallise below 600 K.", "at_300_k_w_per_m_k": 0.167, "along_x_y_and_z_at_300_k_w_per_m_k": [0.186, 0.203, 0.111], "by_temperature_w_per_m_k": {"100 K": 0.138, "150 K": 0.152, "200 K": 0.159, "250 K": 0.164, "300 K": 0.167, "400 K": 0.17, "500 K": 0.171, "600 K": 0.172}}, "dielectric_response": {"method": "Perturbation theory in r²SCAN+rVV10 by our DFT code, on one shifted k-point, with the ions' part from the harmonic modes at Γ. One soft mode can dominate that part in a cell.", "known_error": "These weren't checked against measurements, and defect levels in a quenched cell's gap can inflate them. In 99 chalcogenide cells the electronic constant was a median 6% above that of a method in VASP, and the static one 9%.", "electronic_dielectric_constant": 6.33, "static_dielectric_constant": 9.36, "mean_born_charges_e": {"Ge": 2.7, "S": -1.41, "Te": 0.23}}, "run_times": ["r²SCAN+rVV10 relaxation, perturbation theory with a field and Allen–Feldman sums in our DFT code (100 atoms): 853 s on 16 vCPUs (AMD EPYC)."]}